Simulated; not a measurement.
{"formula": "C24H30Fe4O14", "space_group": "P-1", "property": "electric field gradients and quadrupole couplings", "method": {"name": "r²SCAN+rVV10", "program": "dft", "known_error": "In our tests on 74 crystals, none a known magnet or with a U, 83 quadrupole couplings lay typically 10% from the measured ones, but small ones can be far off, and in four salts with nearly degenerate d orbitals Fe's Mössbauer splittings were mostly 1.6 to 3 times too large."}, "notes": ["The gradients are for atoms at rest. Vzz is the tensor's principal value of largest size. A coupling is the size of eQVzz/h, for the isotope's tabulated quadrupole moment Q (Stone, IAEA, INDC(NDS)-0833, 2021). A site's number counts its element's sites in the structure's order.", "The gradients are those of the magnetic state, whose order, uneven filling of the orbitals or slight distortion can give a site a gradient or an asymmetry that the structure's symmetry forbids. Where it makes a site's atoms differ, the largest is given. An NQR line leaves out the hyperfine field of that order, which would split it.", "Our tests had no ²H. Where water or a CH₃, NH₃ or NH₄ group turns, a measured coupling is an average, and can be far smaller.", "The remaining notes are on the crystal's structure and ground state.", "Without a U, the gap in r²SCAN+rVV10 of a compound with moments on an open d shell can be several times too narrow.", "r²SCAN+rVV10 can choose the wrong magnetic order, or give one to a crystal that really has none."], "caution": "Some of these results are doubtful; see the notes after them.", "values": {"sites": {"Fe1": {"Vzz_1e21_V_per_m2": 6.24, "asymmetry": 0.78}, "Fe2": {"Vzz_1e21_V_per_m2": -6.29, "asymmetry": 0.77}, "H1": {"Vzz_1e21_V_per_m2": 2.75, "asymmetry": 0.02, "isotope": "2H", "quadrupole_coupling_size_MHz": 0.19, "highest_NQR_line_MHz": 0.144}, "H2": {"Vzz_1e21_V_per_m2": 2.77, "asymmetry": 0.02, "isotope": "2H", "quadrupole_coupling_size_MHz": 0.191, "highest_NQR_line_MHz": 0.145}, "H3": {"Vzz_1e21_V_per_m2": 2.69, "asymmetry": 0.01, "isotope": "2H", "quadrupole_coupling_size_MHz": 0.186, "highest_NQR_line_MHz": 0.14}, "H4": {"Vzz_1e21_V_per_m2": 2.77, "asymmetry": 0.01, "isotope": "2H", "quadrupole_coupling_size_MHz": 0.192, "highest_NQR_line_MHz": 0.144}, "H5": {"Vzz_1e21_V_per_m2": 2.69, "asymmetry": 0.02, "isotope": "2H", "quadrupole_coupling_size_MHz": 0.186, "highest_NQR_line_MHz": 0.14}, "H6": {"Vzz_1e21_V_per_m2": 2.58, "asymmetry": 0.03, "isotope": "2H", "quadrupole_coupling_size_MHz": 0.179, "highest_NQR_line_MHz": 0.135}, "H7": {"Vzz_1e21_V_per_m2": 2.74, "asymmetry": 0.01, "isotope": "2H", "quadrupole_coupling_size_MHz": 0.189, "highest_NQR_line_MHz": 0.142}, "H8": {"Vzz_1e21_V_per_m2": 2.72, "asymmetry": 0.02, "isotope": "2H", "quadrupole_coupling_size_MHz": 0.188, "highest_NQR_line_MHz": 0.142}, "H9": {"Vzz_1e21_V_per_m2": 2.6, "asymmetry": 0.03, "isotope": "2H", "quadrupole_coupling_size_MHz": 0.18, "highest_NQR_line_MHz": 0.136}, "H10": {"Vzz_1e21_V_per_m2": 2.74, "asymmetry": 0.01, "isotope": "2H", "quadrupole_coupling_size_MHz": 0.189, "highest_NQR_line_MHz": 0.143}, "H11": {"Vzz_1e21_V_per_m2": 2.76, "asymmetry": 0.02, "isotope": "2H", "quadrupole_coupling_size_MHz": 0.19, "highest_NQR_line_MHz": 0.144}, "H12": {"Vzz_1e21_V_per_m2": 2.78, "asymmetry": 0.03, "isotope": "2H", "quadrupole_coupling_size_MHz": 0.192, "highest_NQR_line_MHz": 0.145}, "H13": {"Vzz_1e21_V_per_m2": 2.71, "asymmetry": 0.03, "isotope": "2H", "quadrupole_coupling_size_MHz": 0.187, "highest_NQR_line_MHz": 0.142}, "H14": {"Vzz_1e21_V_per_m2": 2.63, "asymmetry": 0.02, "isotope": "2H", "quadrupole_coupling_size_MHz": 0.182, "highest_NQR_line_MHz": 0.137}, "H15": {"Vzz_1e21_V_per_m2": 2.76, "asymmetry": 0.03, "isotope": "2H", "quadrupole_coupling_size_MHz": 0.191, "highest_NQR_line_MHz": 0.144}, "C1": {"Vzz_1e21_V_per_m2": 0.73, "asymmetry": 0.73}, "C2": {"Vzz_1e21_V_per_m2": -0.82, "asymmetry": 0.54}, "C3": {"Vzz_1e21_V_per_m2": 4.04, "asymmetry": 0.7}, "C4": {"Vzz_1e21_V_per_m2": -0.53, "asymmetry": 0.53}, "C5": {"Vzz_1e21_V_per_m2": 4.05, "asymmetry": 0.55}, "C6": {"Vzz_1e21_V_per_m2": 0.45, "asymmetry": 0.95}, "C7": {"Vzz_1e21_V_per_m2": -0.53, "asymmetry": 0.46}, "C8": {"Vzz_1e21_V_per_m2": 4.11, "asymmetry": 0.64}, "C9": {"Vzz_1e21_V_per_m2": 0.75, "asymmetry": 0.75}, "C10": {"Vzz_1e21_V_per_m2": 0.84, "asymmetry": 0.85}, "C11": {"Vzz_1e21_V_per_m2": -0.52, "asymmetry": 0.55}, "C12": {"Vzz_1e21_V_per_m2": -0.76, "asymmetry": 0.7}, "O1": {"Vzz_1e21_V_per_m2": 11.6, "asymmetry": 0.8, "Vzz_axis": "towards a neighbouring C", "isotope": "17O", "quadrupole_coupling_size_MHz": 7.18, "highest_NQR_line_MHz": 1.96}, "O2": {"Vzz_1e21_V_per_m2": -11.5, "asymmetry": 0.8, "Vzz_axis": "at 84° to its shortest bond (to C)", "isotope": "17O", "quadrupole_coupling_size_MHz": 7.12, "highest_NQR_line_MHz": 1.95}, "O3": {"Vzz_1e21_V_per_m2": -11.5, "asymmetry": 0.62, "Vzz_axis": "at 83° to its shortest bond (to C)", "isotope": "17O", "quadrupole_coupling_size_MHz": 7.12, "highest_NQR_line_MHz": 2.01}, "O4": {"Vzz_1e21_V_per_m2": 1.82, "asymmetry": 0.75, "Vzz_axis": "at 35° to its shortest bond (to Fe)", "isotope": "17O", "quadrupole_coupling_size_MHz": 1.12, "highest_NQR_line_MHz": 0.31}, "O5": {"Vzz_1e21_V_per_m2": -12.7, "asymmetry": 0.46, "Vzz_axis": "at 85° to its shortest bond (to C)", "isotope": "17O", "quadrupole_coupling_size_MHz": 7.85, "highest_NQR_line_MHz": 2.27}, "O6": {"Vzz_1e21_V_per_m2": -12.4, "asymmetry": 0.65, "Vzz_axis": "at 83° to its shortest bond (to C)", "isotope": "17O", "quadrupole_coupling_size_MHz": 7.65, "highest_NQR_line_MHz": 2.14}, "O7": {"Vzz_1e21_V_per_m2": -11.0, "asymmetry": 0.99, "isotope": "17O", "quadrupole_coupling_size_MHz": 6.79, "highest_NQR_line_MHz": 1.8}}}, "structure": {"cell": {"a": 4.968, "b": 11.872, "c": 12.373, "alpha": 61.89, "beta": 86.18, "gamma": 91.61}, "sites": [["Fe", "2i", 0.0217, 0.1393, 0.3913], ["Fe", "2i", 0.4324, 0.9876, 0.6252], ["H", "2i", 0.1035, 0.8037, 0.1882], ["H", "2i", 0.0983, 0.8034, 0.9859], ["H", "2i", 0.1215, 0.4212, 0.543], ["H", "2i", 0.1309, 0.4808, 0.9471], ["H", "2i", 0.2164, 0.1582, 0.9699], ["H", "2i", 0.2296, 0.0315, 0.8492], ["H", "2i", 0.2863, 0.491, 0.3282], ["H", "2i", 0.3062, 0.6575, 0.3973], ["H", "2i", 0.2896, 0.4183, 0.1659], ["H", "2i", 0.3386, 0.9208, 0.0768], ["H", "2i", 0.3222, 0.4339, 0.8527], ["H", "2i", 0.3299, 0.2753, 0.0755], ["H", "2i", 0.3441, 0.656, -0.006], ["H", "2i", 0.3834, 0.5498, 0.6291], ["H", "2i", 0.4211, 0.315, 0.7114], ["C", "2i", -0.0028, 0.8758, 1.0013], ["C", "2i", 0.0151, 0.0026, 0.8798], ["C", "2i", 0.1045, 0.0244, 0.215], ["C", "2i", 0.122, 0.8938, 0.1018], ["C", "2i", 0.2546, 0.2611, 0.5283], ["C", "2i", 0.3158, 0.3889, 0.5245], ["C", "2i", 0.337, 0.4662, 0.9217], ["C", "2i", 0.392, 0.7019, 0.7627], ["C", "2i", 0.4306, 0.4859, 0.3931], ["C", "2i", 0.4569, 0.3645, 0.0341], ["C", "2i", 0.4924, 0.6179, 0.3819], ["C", "2i", 0.4922, 0.4079, 0.1322], ["O", "2i", 0.0566, 0.9309, 0.7307], ["O", "2i", 0.0704, 0.2567, 0.4644], ["O", "2i", 0.1469, 0.6991, 0.7459], ["O", "2i", 0.2463, 0.9896, 0.487], ["O", "2i", 0.3473, 0.0106, 0.2327], ["O", "2i", 0.3933, 0.1696, 0.5916], ["O", "2i", 0.4459, 0.1993, 0.3019]], "relaxed_in": "r²SCAN+rVV10", "starting_structure": "a measured one from the Crystallography Open Database"}, "ground_state": {"method": "r²SCAN+rVV10", "program": "dft", "energy_above_hull_meV_per_atom": 104, "magnetic_order": "antiferromagnetic"}, "notes_on_the_results": {"notes": ["By Löwdin's projections, O1's p orbital along the axis of Vzz holds 1.46 electrons, and the two across it 1.74 each on average; O5's p orbital along the axis of Vzz holds 1.82 electrons, and the two across it 1.51 each on average; O6's p orbital along the axis of Vzz holds 1.82 electrons, and the two across it 1.53 each on average. These counts move charge from anions to cations, so they compare only between sites with like neighbours, and to about 0.03 electron. In our tests such counts followed large changes of a gradient, but not always those of about 10%.", "Where the asymmetry is near 1, Vzz's sign and axis say little."]}, "run_times": {"this_property": ["r²SCAN+rVV10 single point with electric field gradients (72 atoms, 72 k-points, spin-polarised): 3.2 min on 16 vCPUs (AMD EPYC).", "r²SCAN+rVV10 single point (72 atoms, 72 k-points, spin-polarised): 3.9 min on 16 vCPUs (AMD EPYC).", "Together these used 1.9 vCPU-hours."]}}